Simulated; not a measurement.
{"formula": "NdGeBO5", "space_group": "P2_1/c", "property": "relaxed structure and formation energy", "method": {"name": "r²SCAN", "program": "our DFT code", "known_error": "On compounds of trivalent lanthanides with 4f in the core in our tests, it missed measured volumes by 1.5% and five formation enthalpies by 0.1 eV per atom on average. Its competing phases and elements may have used any of our builds. Put on one zero, their energies agreed within 0.13 meV per atom in nine of ten, but about one magnetic run in fifty ended in another state."}, "notes": ["A learned potential took the relaxation's first steps, and DFT finished it. No distortion of lower symmetry was looked for, except any that an order of spins or orbitals brings, so the crystal may be unstable against one.", "The hull is built from a list of measured and predicted phases of these elements, in the same method. Most of those were relaxed by a learned potential and then loosely by DFT, which in a few left the potential's cell as it was.", "A label such as O1 counts that element's sites, in the structure's order.", "Our list of phases has no other structure of this formula, so none was compared.", "Nd is calculated as trivalent, with its 4f electrons held in the core, so their moment and levels are left out. Its PAW file is pslibrary's, regenerated with an added f projector that was set by agreement with VASP.", "Holding 4f in the core leaves false steps in formation energy from one lanthanide to the next. In our tests against measurement, and relative to La₂O₃, the sesquioxides in plain r²SCAN are bound too weakly by 0.4 eV for each Pr, 0.25 for Nd and 0.1 for Sm, and too strongly by up to 0.1 for Tb to Er and 0.2 for Tm. Gd's and Lu's, with 4f in the valence, are 0.15 and 0.2 too weak on that scale. The steps are smaller in alloys. The energy above the hull mostly cancels these steps. A frozen 4f shell overstates the lanthanides' contraction. In our r²SCAN tests against measured cells, insulators' volumes were typically 2% too large with Pr or Nd and 1 to 2% too small with Dy to Tm, against 0.5% too large with Y, La or Lu.", "The gap in r²SCAN is usually too narrow, but the 4f levels that are left out, above all Pr's and Tb's, can really lie inside a wide gap, and make the real one narrower still."], "values": {"formation_energy_eV_per_atom": -2.752, "energy_above_hull_meV_per_atom": 2, "band_gap_eV": 4.98, "gap_is_direct": false, "least_direct_gap_eV": 5.08, "density_g_per_cm3": 5.37, "volume_Å3_per_atom": 11.9, "magnetic_order_without_4f_moments": "none", "dimensions_of_bonding": 3, "is_polar": false, "nearest_neighbours_Å": {"B–O": 1.4, "Ge–O": 1.72, "Nd–O": 2.35}, "neighbours": {"Nd": "8 O at 2.35 to 2.57 Å", "Ge": "4 O (1 at 1.72, 2 at 1.76 and 1 at 1.78 Å) [GeO₄ tetrahedron, angles 102 to 116°]", "B": "4 O at 1.40 to 1.60 Å", "O1": "1 Ge at 1.72 Å and 2 Nd at 2.35 and 2.43 Å", "O2": "1 B at 1.40 Å and 2 Nd at 2.44 and 2.57 Å", "O3": "1 B at 1.60 Å, 1 Ge at 1.78 Å (B–O–Ge 111°) and 2 Nd at 2.55 and 2.56 Å", "O4 and O5": "1 B at 1.48 to 1.49 Å, 1 Ge at 1.76 Å (B–O–Ge 120 to 128°) and 1 Nd at 2.45 to 2.46 Å"}, "shortest_distances_of_other_pairs_Å": {"Nd–Ge": 3.58, "Ge–Ge": 3.89, "Nd–Nd": 3.98}, "lowest_mixture_of_other_formulas": [{"formula": "Nd2GeB2O8", "space_group": "Pbcn", "share_of_atoms": 0.812, "formation_energy_eV_per_atom": -2.97, "structure_is_from": "the Materials Project"}, {"formula": "GeO2", "space_group": "P4_2/mnm", "share_of_atoms": 0.188, "formation_energy_eV_per_atom": -1.818, "structure_is_from": "the Materials Project"}], "energy_above_that_mixture_meV_per_atom": 2}, "measured": ["Measured at an unlisted temperature: a = 4.964 Å, b = 7.610 Å, c = 10.048 Å and β = 91.98° (Izvestiya Akademii Nauk SSSR, Neorganicheskie Materialy 27, 1700, 1991; COD 1511173). The relaxed volume is 0.4% larger. In the measured cell, the relaxed fractional coordinates put every atom within 0.05 Å of its measured place.", "Measured: volume 11.85 Å³/atom (diffraction)."], "structure": {"cell": {"a": 4.974, "b": 7.616, "c": 10.059, "beta": 91.95}, "sites": [["Nd", "4e", 0.0057, 0.1085, 0.18], ["Ge", "4e", 0.4728, 0.7342, 0.5757], ["B", "4e", 0.4553, 0.0963, 0.6689], ["O", "4e", 0.2239, 0.5892, 0.528], ["O", "4e", 0.266, 0.6048, 0.8113], ["O", "4e", 0.2985, 0.1596, 0.7963], ["O", "4e", 0.3323, 0.5794, 0.1495], ["O", "4e", 0.3386, 0.2142, 0.5637]], "relaxed_in": "r²SCAN", "before_relaxation": {"source": "a measured one from the Crystallography Open Database", "space_group": "P2_1/c", "cell": {"a": 4.964, "b": 7.61, "c": 10.048, "beta": 91.98}, "sites": [["Nd", "4e", 0.0057, 0.1084, 0.1796], ["Ge", "4e", 0.4725, 0.7337, 0.5758], ["B", "4e", 0.4561, 0.0954, 0.6682], ["O", "4e", 0.2238, 0.5888, 0.5278], ["O", "4e", 0.2633, 0.6047, 0.8116], ["O", "4e", 0.2967, 0.16, 0.7969], ["O", "4e", 0.3223, 0.58, 0.1496], ["O", "4e", 0.3396, 0.2142, 0.5637]]}}, "notes_on_the_results": {"notes": ["Through its 8 O, Nd shares edges with 3 Nd and 2 B, and corners with 6 Ge and 2 B. Through its 4 O, Ge shares corners with 6 Nd and 3 B. Through its 4 O, B shares edges with 2 Nd, and corners with 2 Nd and 3 Ge.", "The formation energy is relative to double hcp Nd, diamond Ge, α-rhombohedral B and O₂ molecules.", "The relaxed crystal is itself among the listed phases, one from the Materials Project, and the Materials Project or the COD lists a sample in its space group.", "No moments survive from a start with parallel spins.", "The band gap is indirect, from the zone-boundary point k = (0.5, 0, 0) to Γ. The least direct gap lies at Γ. Here k is in the reciprocal axes of the conventional cell."]}, "run_times": {"relaxation_and_ground_state": ["The learned potential PET-OMat, first guess at the structure, which DFT may not use (32 atoms): 12 s on 4 vCPUs (Intel Xeon).", "Our DFT code, r²SCAN single point, 2 runs (32 atoms): 11 s (30 k-points, spin-polarised) and 22 s (108 k-points) on 16 vCPUs (AMD EPYC).", "Our DFT code, r²SCAN relaxation (32 atoms, 30 k-points, 6 steps): 17 s on 16 vCPUs (Intel Xeon).", "Our DFT code, r²SCAN single point with band energies, 2 runs (32 atoms, 30 k-points): 9 s (bands at 10 k-points) and 20 s (bands at 70 k-points) on 16 vCPUs.", "Together these used 22 vCPU-minutes."]}}